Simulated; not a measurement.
{"formula": "Ni5SiTe2", "space_group": "I4/mmm", "property": "electric field gradients and quadrupole couplings", "method": {"name": "r²SCAN+rVV10", "program": "our DFT code", "known_error": "In our tests on 74 crystals, 83 quadrupole couplings of various elements lay typically 10% from the measured ones, and within 25% four times in five, though small ones can be far off."}, "notes": ["The gradients are for atoms at rest. Vzz is the tensor's principal value of largest size. A coupling is the size of eQVzz/h, for the isotope's tabulated quadrupole moment Q (Stone, IAEA, INDC(NDS)-0833, 2021). A site's number counts its element's sites in the structure's order.", "Spin–orbit coupling is left out, which can move the gradients at and beside Te. In our tests it moved some heavy elements' by next to nothing, and Bi's in Bi₂Se₃ by over half."], "caution": "Some of these results are doubtful; see the notes after them.", "structure": {"cell": {"a": 3.6, "c": 19.204}, "sites": [["Ni", "2a", 0, 0, 0], ["Ni", "8g", 0, 0.5, 0.084], ["Si", "2b", 0, 0, 0.5], ["Te", "4e", 0, 0, 0.1739]], "relaxed_in": "r²SCAN+rVV10", "starting_structure": "a guess, made by putting other elements into another crystal's structure, and relaxing or resizing it with learned potentials"}, "values": {"sites": {"Ni1": {"Vzz_1e21_V_per_m2": -3.84, "asymmetry": 0.0, "Vzz_axis": "along c", "isotope": "61Ni", "quadrupole_coupling_size_MHz": 15.0, "highest_NQR_line_MHz": 7.52}, "Ni2": {"Vzz_1e21_V_per_m2": 2.42, "asymmetry": 0.04, "Vzz_axis": "along c", "isotope": "61Ni", "quadrupole_coupling_size_MHz": 9.47, "highest_NQR_line_MHz": 4.74}, "Si": {"Vzz_1e21_V_per_m2": -1.26, "asymmetry": 0.0}, "Te": {"Vzz_1e21_V_per_m2": -9.17, "asymmetry": 0.0}}}, "ground_state": {"method": "r²SCAN+rVV10", "program": "our DFT code", "energy_above_hull_meV_per_atom": 0, "magnetic_order": "none"}, "notes_on_the_results": {"notes": ["By Löwdin's projections, Ni1's d orbitals hold 8.88 electrons, and dxy + dx²−y² − (dxz + dyz)/2 − dz² is −0.08, with z along the axis of Vzz; Ni2's d orbitals hold 8.90 electrons, and dxy + dx²−y² − (dxz + dyz)/2 − dz² is +0.04, with z along the axis of Vzz. These counts move charge from anions to cations, so they compare only between sites with like neighbours, and to about 0.03 electron. A positive imbalance makes Vzz more positive, but uneven p orbitals, which aren't counted, often outweigh it.", "The gradient at Ni1 and Ni2 is less sure than the known error says. In our repeats of gradients over 0.3 × 10²¹ V/m² that passed our other checks, our DFT code's and VASP's sizes differed by over a quarter at 17 of 48 sites of Ni and 12 of 44 of Ir, against 4% of all others.", "At Si and Te, a coarser mesh of k-points may change the gradient by up to a quarter, or by 0.04 × 10²¹ V/m² where it is small."]}, "run_times": {"this_property": ["Our DFT code, r²SCAN+rVV10 single point with electric field gradients, 2 runs (8 atoms): 12 s (1,600 k-points) and 16 s (3,456 k-points) on 16 vCPUs (AMD EPYC).", "Our DFT code, r²SCAN+rVV10 single point (8 atoms, 800 k-points): 26 s on 4 vCPUs (AMD EPYC).", "Together these used 9.2 vCPU-minutes."]}}